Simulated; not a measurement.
{"material": "VPt on AlAs(001)", "family": "metallic compounds on III–V and II–VI semiconductors", "design": {"semiconductor": "AlAs", "face": "(001)", "contact": "VPt"}, "name": "VPt on AlAs(001)", "semiconductor": "AlAs", "semiconductor_face": "(001)", "contact": "VPt", "contact_structure": "relaxed from COD 1538690", "contact_space_group": "P4/mmm", "spin": "none, so any magnetic order is left out", "terminating_element": null, "segregated_element": null, "method": "Periodic cells of alternating semiconductor and contact, each with two interfaces and its own orientation of the contact, which takes the strain. The learned potential PET-MAD chose each cell's endings and arrangement. Our DFT code then relaxed all but the semiconductor's middle in r²SCAN (PAW, 480 eV). A barrier joins r²SCAN's Fermi level to the bulk's HSE06 band edges through the electrostatic potential in that middle, with spin–orbit coupling in the valence edge. It and the interface energy are means of the cell's two interfaces. The interface energy is against the bulk semiconductor and the strained contact, whose strain energy is the learned potential's, at the chemical potentials given, which are in the middle of any range that is left free, and against the pure element for any added atoms. That with no reservoir has each cell at the potentials that favour it least, of those that the two crystals allow. A relaxation has settled once its forces are under 0.12 eV/Å and the next step promises under 0.03 eV, or once they are under 0.35 eV/Å and two steps have gained under 0.03 eV.", "check_against_measurements": {"summary": "This method failed its comparison with measurements on such contacts. Against 47 published barriers of cleanly laid contacts on III–V crystals, nearly all pure metals and two on an antimony-covered face, it was 0.30 eV off (root mean square), and 0.19 eV too low on average. The difference between two contacts on one crystal was 0.22 eV off, which is worse than the 0.17 eV of predicting none, though the difference between two semiconductors under one metal did beat that. These compounds, the ordered alloys and interface energies are unchecked. So these values are this method's, and aren't known to be a real contact's.", "properties": {}}, "notes": ["arsenic's chemical potential is against its layers as r²SCAN relaxed them, which lie much further apart than in grey arsenic", "every interface is clean and at 0 K; the search lets the outer 3 to 4 Å of each crystal mix, which for a reactive metal can take up most or all of the contact, as that may be only 11 Å thick", "the search is short and can miss the lowest arrangement, and the barriers have no image lowering or band bending", "the k-mesh is shifted to leave out the zone's centre, so states at a band's very edge aren't sampled; a negative barrier means that the Fermi level lies in the band, and its size is rough", "VASP supplied the band edges' small steps from the k-mesh to the true extrema, and the spin–orbit shift"], "electron_barrier_eV": 0.83, "hole_barrier_eV": 1.16, "hse06_band_gap_eV": 1.99, "interface_energy_J_per_m2": 0.8, "interface_energy_with_no_reservoir_J_per_m2": 1.84, "values_are": "means over the cells", "cells_without_a_result": 0, "barrier_standard_error_eV": 0.1, "barrier_standard_error_is": "from the 0.14 eV by which such a contact's cells usually scatter", "chemical_potentials_against_the_elements_eV": {"Al": -0.63, "As": -0.63, "V": -0.62, "Pt": -0.62}, "cells": [{"contact_face": "(001)", "contact_strains_percent": [-0.3, -0.3], "area_angstrom2": 64.4, "formula": "Al34As28Pt38V27", "electron_barrier_eV": 0.74, "hole_barrier_eV": 1.26, "interface_energy_J_per_m2": 0.68, "depth_of_the_deepest_atom_whose_bonding_differs_from_the_bulks_angstrom": 4.1, "k_mesh": [4, 4, 1], "largest_force_eV_per_angstrom": 0.051, "relaxation_settled": true, "thickest_mixed_layer_angstrom": 0.5, "contact_atoms": 65, "contact_atoms_over_3.6_angstrom_from_the_semiconductors": 45, "structure_from_the_learned_potential": {"lattice_angstrom": [[8.028, 0.0, 0.0], [0.0, 8.028, 0.0], [-1.369, 1.356, 35.68]], "species": ["V", "V", "V", "V", "V", "V", "V", "V", "V", "Pt", "Pt", "Pt", "Pt", "Pt", "Pt", "Pt", "Pt", "Pt", "Al", "Al", "Al", "Al", "Al", "Pt", "As", "As", "As", "As", "Al", "Al", "Al", "Al", "As", "As", "As", "As", "Al", "Al", "Al", "Al", "As", "As", "As", "As", "Al", "Al", "Al", "Al", "As", "As", "As", "As", "Al", "Al", "Al", "Al", "As", "As", "As", "As", "Al", "Al", "Al", "Al", "As", "As", "As", "As", "Al", "Al", "Al", "Al", "As", "As", "As", "As", "Pt", "Al", "Al", "Al", "Al", "Al", "Pt", "Pt", "Pt", "Pt", "Pt", "Pt", "Pt", "Pt", "Pt", "V", "V", "V", "V", "V", "V", "V", "V", "V", "Pt", "Pt", "Pt", "Pt", "Pt", "Pt", "Pt", "Pt", "Pt", "V", "V", "V", "V", "V", "V", "V", "V", "V", "Pt", "Pt", "Pt", "Pt", "Pt", "Pt", "Pt", "Pt", "Pt"], "cartesian_positions_angstrom": [[4.016, 4.673, -14.002], [4.014, 7.283, -14.001], [4.013, 2.017, -13.941], [6.732, 4.677, -13.932], [1.294, 4.678, -13.929], [6.726, 2.006, -13.918], [6.723, 7.292, -13.924], [1.302, 2.004, -13.915], [1.304, 7.293, -13.922], [5.35, 5.982, -12.124], [2.677, 5.982, -12.123], [5.343, 3.325, -12.096], [2.686, 3.324, -12.094], [5.338, 0.641, -12.095], [2.689, 0.64, -12.092], [-0.0, 0.645, -11.966], [-0.001, 3.309, -11.946], [-0.001, 5.985, -11.852], [4.019, 7.361, -10.31], [6.504, 1.921, -10.225], [1.519, 1.924, -10.224], [6.515, 5.898, -9.888], [1.509, 5.904, -9.886], [4.014, 4.901, -9.857], [6.061, 8.029, -8.567], [1.961, 8.035, -8.568], [1.942, 3.821, -8.574], [6.085, 3.815, -8.573], [4.013, 4.033, -7.19], [4.011, 0.017, -7.099], [-0.0, 4.037, -7.059], [8.025, 8.043, -7.056], [4.013, 6.011, -5.717], [4.014, 2.034, -5.705], [8.028, 6.034, -5.672], [8.028, 2.02, -5.668], [6.021, 2.007, -4.257], [6.021, 6.021, -4.257], [2.007, 2.007, -4.257], [2.007, 6.021, -4.257], [6.021, 4.014, -2.838], [6.021, 0.0, -2.838], [2.007, 4.014, -2.838], [2.007, 0.0, -2.838], [0.0, 0.0, -1.419], [0.0, 4.014, -1.419], [4.014, 0.0, -1.419], [4.014, 4.014, -1.419], [0.0, 2.007, 0.0], [0.0, 6.021, 0.0], [4.014, 2.007, 0.0], [4.014, 6.021, 0.0], [2.007, 6.021, 1.419], [2.007, 2.007, 1.419], [6.021, 6.021, 1.419], [6.021, 2.007, 1.419], [2.007, 0.0, 2.838], [2.007, 4.014, 2.838], [6.021, 0.0, 2.838], [6.021, 4.014, 2.838], [4.014, 4.014, 4.257], [4.014, 0.0, 4.257], [8.028, 4.014, 4.257], [8.028, 0.0, 4.257], [4.009, 6.02, 5.718], [4.026, 2.006, 5.67], [8.062, 6.02, 5.706], [8.039, 2.007, 5.667], [2.028, 2.009, 7.054], [6.034, 2.007, 7.053], [6.044, 6.021, 7.096], [2.033, 6.022, 7.196], [1.813, 3.947, 8.575], [1.811, 0.068, 8.575], [6.024, 0.043, 8.569], [6.028, 3.968, 8.57], [2.885, 6.018, 9.866], [3.892, 0.496, 9.892], [3.896, 3.521, 9.893], [7.944, 0.487, 10.225], [7.946, 3.53, 10.227], [5.348, 6.02, 10.314], [3.975, 2.006, 11.857], [1.297, 2.005, 11.954], [6.662, 2.006, 11.973], [6.66, 7.345, 12.094], [6.658, 4.695, 12.098], [1.314, 7.349, 12.103], [1.315, 4.69, 12.105], [3.972, 7.356, 12.126], [3.972, 4.683, 12.131], [5.281, 0.699, 13.929], [8.02, 0.701, 13.925], [5.282, 3.308, 13.928], [8.02, 3.306, 13.923], [2.667, 0.707, 13.936], [2.667, 3.298, 13.935], [8.032, 6.023, 13.948], [5.271, 6.021, 14.008], [2.664, 6.022, 14.009], [3.984, 4.674, 15.91], [3.986, 2.004, 15.916], [3.984, 7.36, 15.918], [1.307, 4.675, 15.882], [1.31, 2.004, 15.883], [1.307, 7.36, 15.889], [6.662, 4.676, 15.865], [6.662, 2.004, 15.869], [6.662, 7.358, 15.872], [2.632, 3.336, 17.86], [2.632, 0.678, 17.852], [2.635, 6.004, 17.842], [7.993, 3.335, 17.842], [7.994, 0.681, 17.838], [7.994, 6.002, 17.825], [5.337, 3.336, 17.847], [5.336, 0.68, 17.843], [5.334, 6.001, 17.834], [3.988, 4.676, 19.799], [3.987, 2.003, 19.817], [3.989, 7.353, 19.771], [1.303, 4.676, 19.804], [1.304, 2.003, 19.821], [1.302, 7.352, 19.776], [6.661, 4.678, 19.801], [6.66, 2.003, 19.818], [6.66, 7.354, 19.77]]}, "structure_relaxed_in_r2scan": {"lattice_angstrom": [[8.028, 0.0, 0.0], [0.0, 8.028, 0.0], [-1.354, 1.337, 35.605]], "species": ["V", "V", "V", "V", "V", "V", "V", "V", "V", "Pt", "Pt", "Pt", "Pt", "Pt", "Pt", "Pt", "Pt", "Pt", "Al", "Al", "Al", "Al", "Al", "Pt", "As", "As", "As", "As", "Al", "Al", "Al", "Al", "As", "As", "As", "As", "Al", "Al", "Al", "Al", "As", "As", "As", "As", "Al", "Al", "Al", "Al", "As", "As", "As", "As", "Al", "Al", "Al", "Al", "As", "As", "As", "As", "Al", "Al", "Al", "Al", "As", "As", "As", "As", "Al", "Al", "Al", "Al", "As", "As", "As", "As", "Pt", "Al", "Al", "Al", "Al", "Al", "Pt", "Pt", "Pt", "Pt", "Pt", "Pt", "Pt", "Pt", "Pt", "V", "V", "V", "V", "V", "V", "V", "V", "V", "Pt", "Pt", "Pt", "Pt", "Pt", "Pt", "Pt", "Pt", "Pt", "V", "V", "V", "V", "V", "V", "V", "V", "V", "Pt", "Pt", "Pt", "Pt", "Pt", "Pt", "Pt", "Pt", "Pt"], "cartesian_positions_angstrom": [[4.011, 4.667, -13.978], [4.013, 7.345, -13.977], [4.011, 2.021, -13.886], [6.729, 4.688, -13.889], [1.295, 4.689, -13.885], [6.716, 2.026, -13.886], [6.704, 7.339, -13.868], [1.311, 2.029, -13.89], [1.318, 7.339, -13.874], [5.339, 6.007, -12.131], [2.683, 6.007, -12.132], [5.341, 3.346, -12.077], [2.685, 3.344, -12.077], [5.338, 0.675, -12.084], [2.684, 0.674, -12.086], [-0.002, 0.667, -12.026], [-0.001, 3.329, -11.998], [-0.002, 6.008, -11.897], [4.014, 7.433, -10.344], [6.545, 1.87, -10.239], [1.482, 1.873, -10.239], [6.523, 5.951, -9.892], [1.502, 5.954, -9.893], [4.012, 4.963, -9.858], [6.084, 8.034, -8.513], [1.949, 8.037, -8.514], [1.968, 3.803, -8.634], [6.058, 3.8, -8.632], [4.014, 4.017, -7.213], [4.016, 0.011, -7.089], [-0.001, 4.026, -7.123], [8.03, 8.036, -7.005], [4.014, 5.996, -5.712], [4.014, 2.036, -5.697], [8.028, 5.998, -5.668], [8.028, 2.041, -5.659], [6.021, 2.007, -4.257], [6.021, 6.021, -4.257], [2.007, 2.007, -4.257], [2.007, 6.021, -4.257], [6.021, 4.014, -2.838], [6.021, 0.0, -2.838], [2.007, 4.014, -2.838], [2.007, 0.0, -2.838], [0.0, 0.0, -1.419], [0.0, 4.014, -1.419], [4.014, 0.0, -1.419], [4.014, 4.014, -1.419], [0.0, 2.007, 0.0], [0.0, 6.021, 0.0], [4.014, 2.007, 0.0], [4.014, 6.021, 0.0], [2.007, 6.021, 1.419], [2.007, 2.007, 1.419], [6.021, 6.021, 1.419], [6.021, 2.007, 1.419], [2.007, 0.0, 2.838], [2.007, 4.014, 2.838], [6.021, 0.0, 2.838], [6.021, 4.014, 2.838], [4.014, 4.014, 4.257], [4.014, 0.0, 4.257], [8.028, 4.014, 4.257], [8.028, 0.0, 4.257], [3.987, 6.021, 5.716], [3.988, 2.007, 5.671], [8.054, 6.021, 5.7], [8.058, 2.007, 5.663], [2.015, 2.006, 7.129], [6.026, 2.009, 7.012], [6.028, 6.023, 7.096], [2.006, 6.021, 7.219], [1.79, 3.974, 8.643], [1.786, 0.037, 8.642], [6.021, 0.064, 8.522], [6.024, 3.956, 8.525], [2.949, 6.018, 9.871], [3.937, 0.501, 9.905], [3.94, 3.509, 9.906], [7.881, 0.523, 10.253], [7.886, 3.49, 10.253], [5.416, 6.02, 10.358], [3.988, 2.004, 11.911], [1.309, 2.005, 12.013], [6.675, 2.005, 12.041], [6.683, 7.344, 12.098], [6.682, 4.69, 12.101], [1.326, 7.348, 12.093], [1.324, 4.691, 12.094], [3.987, 7.345, 12.146], [3.987, 4.69, 12.148], [5.319, 0.683, 13.884], [8.033, 0.694, 13.903], [5.319, 3.324, 13.889], [8.035, 3.316, 13.906], [2.667, 0.708, 13.904], [2.668, 3.3, 13.901], [8.027, 6.018, 13.902], [5.324, 6.02, 13.992], [2.646, 6.017, 13.994], [3.998, 4.678, 15.886], [3.996, 2.005, 15.869], [3.997, 7.362, 15.883], [1.316, 4.676, 15.87], [1.32, 2.004, 15.872], [1.318, 7.362, 15.866], [6.676, 4.675, 15.862], [6.676, 2.004, 15.86], [6.677, 7.361, 15.862], [2.657, 3.336, 17.817], [2.657, 0.675, 17.811], [2.656, 6.016, 17.811], [8.004, 3.336, 17.811], [8.003, 0.675, 17.816], [8.004, 6.017, 17.804], [5.342, 3.336, 17.806], [5.343, 0.676, 17.811], [5.342, 6.016, 17.81], [4.002, 4.676, 19.756], [4.0, 2.009, 19.76], [4.001, 7.356, 19.738], [1.316, 4.675, 19.751], [1.315, 2.008, 19.759], [1.317, 7.356, 19.735], [6.671, 4.679, 19.75], [6.671, 2.008, 19.762], [6.671, 7.355, 19.752]]}}, {"contact_face": "(100)", "contact_strains_percent": [3.3, -0.3], "area_angstrom2": 64.4, "formula": "Al33As30Pt37V30", "electron_barrier_eV": 0.93, "hole_barrier_eV": 1.07, "interface_energy_J_per_m2": 0.92, "k_mesh": [4, 4, 1], "largest_force_eV_per_angstrom": 0.102, "relaxation_settled": true, "thickest_mixed_layer_angstrom": 0.8, "contact_atoms": 67, "contact_atoms_over_3.6_angstrom_from_the_semiconductors": 43, "structure_from_the_learned_potential": {"lattice_angstrom": [[8.028, 0.0, 0.0], [0.0, 8.028, 0.0], [0.326, 3.357, 37.014]], "species": ["Pt", "Pt", "Pt", "Pt", "Pt", "Pt", "V", "V", "V", "V", "V", "V", "Pt", "Pt", "Pt", "Pt", "Pt", "Pt", "Al", "Al", "Al", "Al", "As", "Pt", "As", "As", "As", "Al", "Al", "Al", "Al", "As", "As", "As", "As", "Al", "Al", "Al", "Al", "As", "As", "As", "As", "Al", "Al", "Al", "Al", "As", "As", "As", "As", "Al", "Al", "Al", "Al", "As", "As", "As", "As", "Al", "Al", "Al", "Al", "As", "As", "As", "As", "Al", "Al", "Al", "Al", "As", "As", "As", "As", "Al", "Al", "Al", "Al", "As", "As", "Al", "Pt", "Pt", "Pt", "Pt", "Pt", "Pt", "V", "V", "V", "V", "V", "V", "Pt", "Pt", "Pt", "Pt", "Pt", "Pt", "V", "V", "V", "V", "V", "V", "Pt", "Pt", "Pt", "Pt", "Pt", "Pt", "V", "V", "V", "V", "V", "V", "Pt", "Pt", "Pt", "Pt", "Pt", "Pt", "V", "V", "V", "V", "V", "V"], "cartesian_positions_angstrom": [[3.683, 5.382, -14.184], [3.683, 2.704, -14.194], [7.708, 0.03, -14.136], [3.674, 0.03, -14.136], [7.71, 2.704, -14.114], [7.71, 5.382, -14.105], [5.694, 6.709, -12.903], [5.69, 1.377, -12.903], [1.682, 1.368, -12.88], [5.707, 4.041, -12.886], [1.694, 4.047, -12.865], [1.684, 6.713, -12.864], [3.724, 5.392, -11.544], [3.712, 2.702, -11.549], [7.661, 0.029, -11.439], [7.722, 5.396, -11.403], [7.713, 2.685, -11.409], [3.831, 0.035, -11.409], [5.645, 6.314, -10.18], [1.75, 1.91, -10.157], [5.638, 1.769, -10.178], [1.76, 6.071, -10.13], [7.05, 4.037, -9.39], [4.643, 4.037, -9.318], [2.198, 3.984, -8.704], [1.954, 8.015, -8.588], [5.975, 0.023, -8.47], [0.268, 4.014, -7.159], [3.943, -0.002, -7.123], [8.02, 0.003, -7.123], [4.069, 4.008, -7.01], [4.013, 6.04, -5.661], [4.013, 1.98, -5.658], [8.027, 6.005, -5.726], [8.027, 2.025, -5.724], [6.021, 2.007, -4.257], [6.021, 6.021, -4.257], [2.007, 2.007, -4.257], [2.007, 6.021, -4.257], [6.021, 4.014, -2.838], [6.021, 0.0, -2.838], [2.007, 4.014, -2.838], [2.007, 0.0, -2.838], [0.0, 0.0, -1.419], [0.0, 4.014, -1.419], [4.014, 0.0, -1.419], [4.014, 4.014, -1.419], [0.0, 2.007, 0.0], [0.0, 6.021, 0.0], [4.014, 2.007, 0.0], [4.014, 6.021, 0.0], [2.007, 6.021, 1.419], [2.007, 2.007, 1.419], [6.021, 6.021, 1.419], [6.021, 2.007, 1.419], [2.007, 0.0, 2.838], [2.007, 4.014, 2.838], [6.021, 0.0, 2.838], [6.021, 4.014, 2.838], [4.014, 4.014, 4.257], [4.014, 0.0, 4.257], [8.028, 4.014, 4.257], [8.028, 0.0, 4.257], [3.992, 6.02, 5.638], [3.988, 2.006, 5.744], [8.05, 6.02, 5.638], [8.054, 2.005, 5.743], [6.021, 5.974, 6.969], [2.007, 6.013, 7.068], [6.021, 2.103, 7.126], [2.007, 2.018, 7.256], [6.021, 7.976, 8.35], [2.005, 4.113, 8.578], [6.021, 4.126, 8.543], [2.005, 7.9, 8.649], [4.3, 7.6, 9.991], [7.736, 7.6, 10.0], [4.035, 4.486, 10.018], [8.005, 4.488, 10.021], [2.004, 2.225, 11.18], [6.02, 2.006, 11.191], [2.007, 7.162, 11.196], [4.064, 6.038, 11.981], [7.978, 6.038, 11.988], [3.955, 0.693, 12.159], [0.063, 0.693, 12.167], [4.044, 3.369, 12.199], [7.998, 3.369, 12.201], [2.007, 4.706, 13.521], [6.022, 7.421, 13.548], [6.02, 4.708, 13.573], [6.022, 2.032, 13.664], [2.008, 2.107, 13.676], [2.007, 7.393, 13.75], [4.039, 6.061, 14.776], [8.004, 6.061, 14.785], [4.019, 0.71, 14.87], [8.024, 0.711, 14.88], [4.02, 3.389, 14.89], [8.022, 3.39, 14.892], [2.007, 4.735, 16.162], [6.022, 4.729, 16.204], [2.007, 7.394, 16.232], [6.022, 7.396, 16.174], [2.007, 2.054, 16.272], [6.022, 2.055, 16.279], [4.012, 3.392, 17.555], [8.032, 3.392, 17.558], [4.017, 6.064, 17.498], [8.026, 6.065, 17.516], [4.019, 0.712, 17.539], [8.025, 0.712, 17.558], [2.007, 4.736, 18.853], [6.023, 4.732, 18.864], [2.006, 7.395, 18.875], [6.023, 7.394, 18.857], [2.007, 2.048, 18.873], [6.022, 2.053, 18.879], [4.013, 3.389, 20.204], [8.032, 3.389, 20.208], [4.015, 6.063, 20.16], [8.029, 6.064, 20.196], [4.015, 0.71, 20.18], [8.029, 0.711, 20.216], [2.005, 4.729, 21.524], [6.024, 4.728, 21.517], [2.003, 7.399, 21.524], [6.026, 7.398, 21.518], [2.006, 2.044, 21.532], [6.024, 2.045, 21.518]]}, "structure_relaxed_in_r2scan": {"lattice_angstrom": [[8.028, 0.0, 0.0], [0.0, 8.028, 0.0], [0.355, 3.361, 36.992]], "species": ["Pt", "Pt", "Pt", "Pt", "Pt", "Pt", "V", "V", "V", "V", "V", "V", "Pt", "Pt", "Pt", "Pt", "Pt", "Pt", "Al", "Al", "Al", "Al", "As", "Pt", "As", "As", "As", "Al", "Al", "Al", "Al", "As", "As", "As", "As", "Al", "Al", "Al", "Al", "As", "As", "As", "As", "Al", "Al", "Al", "Al", "As", "As", "As", "As", "Al", "Al", "Al", "Al", "As", "As", "As", "As", "Al", "Al", "Al", "Al", "As", "As", "As", "As", "Al", "Al", "Al", "Al", "As", "As", "As", "As", "Al", "Al", "Al", "Al", "As", "As", "Al", "Pt", "Pt", "Pt", "Pt", "Pt", "Pt", "V", "V", "V", "V", "V", "V", "Pt", "Pt", "Pt", "Pt", "Pt", "Pt", "V", "V", "V", "V", "V", "V", "Pt", "Pt", "Pt", "Pt", "Pt", "Pt", "V", "V", "V", "V", "V", "V", "Pt", "Pt", "Pt", "Pt", "Pt", "Pt", "V", "V", "V", "V", "V", "V"], "cartesian_positions_angstrom": [[3.641, 5.379, -14.183], [3.639, 2.706, -14.196], [7.67, 0.03, -14.11], [3.613, 0.029, -14.133], [7.684, 2.706, -14.112], [7.683, 5.381, -14.094], [5.662, 6.734, -12.909], [5.655, 1.36, -12.911], [1.654, 1.342, -12.869], [5.659, 4.041, -12.897], [1.675, 4.048, -12.85], [1.654, 6.745, -12.848], [3.69, 5.401, -11.549], [3.674, 2.698, -11.553], [7.65, 0.028, -11.452], [7.687, 5.389, -11.396], [7.677, 2.69, -11.407], [3.892, 0.036, -11.421], [5.593, 6.402, -10.192], [1.717, 1.885, -10.155], [5.584, 1.68, -10.186], [1.735, 6.089, -10.122], [7.106, 4.036, -9.386], [4.72, 4.037, -9.351], [2.207, 3.983, -8.761], [1.964, 8.015, -8.564], [6.018, 0.02, -8.418], [0.32, 4.013, -7.155], [3.96, -0.002, -7.113], [8.051, 0.001, -7.086], [4.069, 4.008, -7.053], [4.016, 6.029, -5.67], [4.015, 1.993, -5.667], [8.034, 5.992, -5.711], [8.034, 2.035, -5.709], [6.021, 2.007, -4.257], [6.021, 6.021, -4.257], [2.007, 2.007, -4.257], [2.007, 6.021, -4.257], [6.021, 4.014, -2.838], [6.021, 0.0, -2.838], [2.007, 4.014, -2.838], [2.007, 0.0, -2.838], [0.0, 0.0, -1.419], [0.0, 4.014, -1.419], [4.014, 0.0, -1.419], [4.014, 4.014, -1.419], [0.0, 2.007, 0.0], [0.0, 6.021, 0.0], [4.014, 2.007, 0.0], [4.014, 6.021, 0.0], [2.007, 6.021, 1.419], [2.007, 2.007, 1.419], [6.021, 6.021, 1.419], [6.021, 2.007, 1.419], [2.007, 0.0, 2.838], [2.007, 4.014, 2.838], [6.021, 0.0, 2.838], [6.021, 4.014, 2.838], [4.014, 4.014, 4.257], [4.014, 0.0, 4.257], [8.028, 4.014, 4.257], [8.028, 0.0, 4.257], [3.991, 6.022, 5.634], [3.986, 2.007, 5.727], [8.05, 6.022, 5.633], [8.056, 2.007, 5.726], [6.021, 5.968, 6.979], [2.006, 6.014, 7.074], [6.021, 2.094, 7.114], [2.007, 2.027, 7.247], [6.022, 7.976, 8.357], [2.006, 4.112, 8.577], [6.022, 4.107, 8.543], [2.005, 7.916, 8.637], [4.285, 7.63, 10.004], [7.753, 7.632, 10.012], [4.041, 4.46, 10.033], [8.001, 4.46, 10.038], [2.008, 2.205, 11.17], [6.023, 1.974, 11.202], [2.008, 7.105, 11.237], [4.106, 6.036, 11.984], [7.939, 6.036, 11.991], [3.92, 0.683, 12.193], [0.094, 0.682, 12.202], [4.049, 3.374, 12.241], [7.994, 3.374, 12.245], [2.008, 4.686, 13.52], [6.022, 7.399, 13.54], [6.022, 4.722, 13.566], [6.022, 2.03, 13.679], [2.008, 2.108, 13.684], [2.007, 7.384, 13.8], [4.049, 6.06, 14.777], [7.996, 6.06, 14.79], [4.021, 0.713, 14.879], [8.023, 0.714, 14.892], [4.027, 3.387, 14.902], [8.017, 3.388, 14.907], [2.007, 4.734, 16.14], [6.021, 4.722, 16.2], [2.006, 7.406, 16.222], [6.021, 7.411, 16.155], [2.006, 2.053, 16.281], [6.022, 2.061, 16.298], [4.009, 3.393, 17.558], [8.03, 3.394, 17.566], [4.016, 6.066, 17.488], [8.023, 6.066, 17.508], [4.022, 0.714, 17.539], [8.019, 0.715, 17.561], [2.008, 4.739, 18.848], [6.02, 4.738, 18.848], [2.005, 7.4, 18.881], [6.023, 7.399, 18.856], [2.009, 2.045, 18.88], [6.021, 2.05, 18.873], [4.02, 3.392, 20.206], [8.034, 3.392, 20.22], [4.017, 6.065, 20.151], [8.031, 6.065, 20.188], [4.017, 0.713, 20.177], [8.031, 0.714, 20.217], [2.002, 4.733, 21.518], [6.024, 4.734, 21.529], [1.996, 7.404, 21.528], [6.028, 7.404, 21.527], [2.001, 2.045, 21.536], [6.024, 2.043, 21.535]]}}], "notes_on_the_results": {"notes": ["the search could add or remove atoms at the chemical potentials given, as if from a reservoir, and the interface energy includes what that gained; had the two crystals been their only source, with pure elements left over, the same cells would give 1.84 J/m², or less if those elements reacted in turn"]}, "run_times": ["structure search with the learned potential PET-MAD, 4 runs (127 to 130 atoms): 489 to 722 s each on 16 vCPUs (AMD EPYC, Intel Xeon).", "r²SCAN relaxation in our DFT code, 2 runs (127 to 130 atoms): 134 to 202 s each on 16 vCPUs (AMD EPYC).", "r²SCAN single point in our DFT code (127 atoms): 676 s on 16 vCPUs (AMD EPYC).", "r²SCAN single point in our DFT code (130 atoms): 227 s on 16 vCPUs (AMD EPYC)."]}